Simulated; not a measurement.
{"formula": "Pb2ZrTiO6", "space_group": "P4mm", "property": "electric field gradients and quadrupole couplings", "method": {"name": "r²SCAN", "program": "dft", "known_error": "In our tests on 74 crystals, 83 quadrupole couplings of various elements lay typically 10% from the measured ones, and within 25% four times in five, though small ones can be far off."}, "notes": ["The gradients are for atoms at rest. Vzz is the tensor's principal value of largest size. A coupling is the size of eQVzz/h, for the isotope's tabulated quadrupole moment Q (Stone, IAEA, INDC(NDS)-0833, 2021). A site's number counts its element's sites in the structure's order.", "Spin–orbit coupling is left out, which can move the gradients at and beside Pb. In our tests it moved some heavy elements' by next to nothing, and Bi's in Bi₂Se₃ by over half.", "We haven't compared a gradient at Pb with measurement, so the known error doesn't cover it.", "The remaining notes are on the crystal's structure and ground state.", "The gap in r²SCAN is typically 20 to 30% too narrow, by our tests.", "With spin–orbit coupling a gap in r²SCAN is usually too narrow, so it needn't be nearer the real one than the gap without."], "structure": {"cell": {"a": 5.646, "c": 4.325}, "sites": [["Pb", "2c", 0.5, 0, 0], ["Zr", "1a", 0, 0, 0.4384], ["Ti", "1b", 0.5, 0.5, 0.4485], ["O", "1a", 0, 0, 0.8946], ["O", "1b", 0.5, 0.5, 0.8513], ["O", "4d", 0.2583, 0.2583, 0.3535]], "relaxed_in": "r²SCAN", "starting_structure": "a calculated one from the Materials Project"}, "values": {"sites": {"Pb": {"Vzz_1e21_V_per_m2": -5.71, "asymmetry": 0.59}, "Zr": {"Vzz_1e21_V_per_m2": 1.38, "asymmetry": 0.0, "isotope": "91Zr", "quadrupole_coupling_size_MHz": 5.85, "highest_NQR_line_MHz": 1.76}, "Ti": {"Vzz_1e21_V_per_m2": 2.0, "asymmetry": 0.0, "Vzz_axis": "along c (towards a neighbouring O)", "isotope": "49Ti", "quadrupole_coupling_size_MHz": 11.9, "highest_NQR_line_MHz": 2.56}, "O1": {"Vzz_1e21_V_per_m2": -1.82, "asymmetry": 0.0, "isotope": "17O", "quadrupole_coupling_size_MHz": 1.13, "highest_NQR_line_MHz": 0.338}, "O2": {"Vzz_1e21_V_per_m2": -0.88, "asymmetry": 0.0, "isotope": "17O", "quadrupole_coupling_size_MHz": 0.546, "highest_NQR_line_MHz": 0.164}, "O3": {"Vzz_1e21_V_per_m2": -1.26, "asymmetry": 0.57, "isotope": "17O", "quadrupole_coupling_size_MHz": 0.777, "highest_NQR_line_MHz": 0.221}}}, "ground_state": {"method": "r²SCAN", "program": "dft", "energy_above_hull_meV_per_atom": 21, "magnetic_order": "none"}, "run_times": {"this_property": ["r²SCAN single point with electric field gradients (10 atoms, 300 k-points): 20 s on 4 vCPUs (Intel Xeon)."]}}